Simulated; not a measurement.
{"fragment": "Al(CH3)2Cl2", "formula": "AlC2H6Cl2", "face": "γ-TiAl(110)", "about": "Part of a network of reactions for the thermal atomic layer deposition of TiAl on itself. The slab was cut from the crystal at rev-vdW-DF2's lattice (a = 2.808, c = 4.064 Å), and is 8.4 Å thick, with its lowest 57% of atoms held and Al outermost. Its indices are those of the usual four-atom cell, whose a is √2 times that one. In rev-vdW-DF2 it had the lowest surface energy, by only 1 to 3%, of 8 endings of 5 low-index faces that aren't polar, each in its smallest cell, at chemical potentials midway between those of the film's equilibria with its two neighbouring solids. In rev-vdW-DF2's tests of this slab with Cl, CO and an adatom, a finer k-mesh than the energies' moved an energy of adsorption by up to 0.02 eV (1.3%), a wider cell (where the site was the same) by 0.02 eV (1.4%), and more held layers by 0.09 eV (6.0%), where the percentages are of those energies' mean size. The film is taken to be this form of the crystal, though it may grow in another, or be amorphous. The clean slab has no moment in rev-vdW-DF2, but r²SCAN+rVV10 has a magnetic state that is 5 meV an atom lower, which isn't used.", "method": "Plane-wave PAW DFT. rev-vdW-DF2 made the structures and vibrations, from starts that learned potentials proposed, and r²SCAN+rVV10, optB88-vdW and RPBE are single points on those structures. optB88-vdW is close kin to rev-vdW-DF2, so their agreement shows little, and RPBE has no dispersion, so it binds large fragments too weakly. A star marks what is adsorbed. Each fragment is alone in its cell on a clean face, where a film that grows is crowded and rough. Energies are electronic, with no zero-point energy unless they say so. The slab is Al48Ti36, with its lowest 48 atoms held, in a cell of 1.37 nm² by 27.5 Å, with a dipole correction. Its k-mesh is 2×2 shifted for structures and 3×3 for energies, which are extrapolated from a Gaussian smearing of 0.2 eV. Each energy had a search for lower electronic states. rev-vdW-DF2's also tested for a magnet, and the other methods have spin only where it found one. Free molecules and solids were relaxed in rev-vdW-DF2 too, in cells and meshes of their own, and each method has one cutoff for them and the slab. Atoms count as bonded within 1.22 times the sum of their covalent radii plus 0.1 Å, and hollows of different stacking aren't told apart. Wavenumbers are with the slab held still, so by the reduced mass the stretch of a bond to one of its atoms is too low, by up to about half where that atom is much the lighter.", "search": "The learned potential PET-MAD relaxed 112 starts, which were made by docking it at random sites. It then tried 96 changes to the lowest. Another learned potential relaxed 144 more starts. DFT relaxed 5 of the proposed structures.", "known_errors": ["Against 9 binding energies of H, O and small molecules on Ru, Rh and Ir, derived from measurements, the mean absolute error was 0.33 eV (29% of the mean size) in rev-vdW-DF2, 0.49 (43%) in r²SCAN+rVV10, 0.33 (29%) in optB88-vdW and 0.29 (25%) in RPBE. In rev-vdW-DF2, all of them were too strong. RPBE's error is mostly that of NH₃ and two alkanes, which it binds too weakly or not at all. In rev-vdW-DF2, 7 differences between them of over 0.2 eV (0.61 on average) were 25% off, and 100% had the right sign. So rev-vdW-DF2 missed our pass mark (0.2 eV and 25%, with differences under 50% off and 85% right in sign). Trends between faces are barely tested. No measured case had a halogen, a precursor or a large ligand, or was on Mo or a compound.", "In all 26 whole reactions that were checked against tabulated enthalpies (of metal halides, carbonyls and RuO₄), all four methods put the way from the gaseous precursor to the film too far uphill, by a mean 1.6 to 1.9 eV a molecule (47% to 57% of the mean size). Their spread doesn't show this error, and how it's shared among the steps is unknown.", "A random 75 early fragments were searched again, about three times as hard and from another seed. In rev-vdW-DF2 that found a state over 0.1 eV lower (3% of a mean formation energy) in 6 of them, by at most 0.8 eV. The larger ones among them had had about 50 to 65 starts on PET-MAD, where later ones have 112."], "first_starts_that_became_something_else_on_PET-MAD": {"Al(CH3)2Cl* + Cl*": 48, "Al(CH3)Cl* + CH3* + Cl*": 2, "Al(CH3)2* + 2 Cl*": 1}, "formation_energy_eV": {"reaction": "Al(solid) + 2 CH4(g) + 2 HCl(g) → Al(CH3)2Cl2* + 2 H2(g)", "rev-vdW-DF2": -2.47, "r²SCAN+rVV10": -2.5, "optB88-vdW": -2.88, "RPBE": -1.49, "range": "1.39 eV, 60% of their mean size (0.41 eV without RPBE)", "signs": "agree"}, "in_rev-vdW-DF2": {"bonded": "Cl to 1 Al (×2)", "bonds_to_the_slab_Å": {"Cl10–Al(s)": [2.41], "Cl11–Al(s)": [2.41]}, "own_bonds_Å": {"Al1–C2": 1.96, "Al1–C6": 1.95, "Al1–Cl10": 2.32, "Al1–Cl11": 2.32}, "bader_charge_e": -0.95, "bader_charges_e": {"Al1": 2.3, "C2": -0.72, "C6": -0.71, "Cl10": -0.88, "Cl11": -0.88}, "work_function_eV": {"clean": 4.29, "with_it": 4.61}, "largest_move_of_a_slab_atom_Å": 0.21, "wavenumbers_cm-1": "30 38 45 55 92 94 114 119 132 137 160 196 197 297 300 562 592 619 679 699 708 1180 1190 1396 1400 1403 1410 2916 2933 2987 2991 3003 3012", "poses_and_their_eV_above_it_on_the_structures_mesh": [["Cl to 1 Al (×2)", 0.0], ["Cl to 1 Al (×2)", 0.17]], "structure_Å": "Al1 0.00 0.00 3.69; C2 0.01 1.94 3.43; H3 0.90 2.39 3.89; H4 -0.87 2.40 3.90; H5 0.00 2.23 2.36; C6 0.00 -0.92 5.41; H7 0.89 -0.66 6.01; H8 -0.89 -0.65 6.01; H9 -0.01 -2.02 5.29; Cl10 1.83 -0.89 2.59; Cl11 -1.84 -0.88 2.59; Al(s) 1.93 -0.73 0.19; Al(s) -1.94 -0.73 0.19"}, "doubts": ["Some of these results are doubtful; see the notes after them."], "notes_on_the_results": {"doubts": ["In DFT 1 of its 5 starts didn't stay whole, and the lowest of those became Al(CH3)2Cl* + Cl*, so this minimum may be a high and short-lived one, whose energy is no guide to how strongly the face binds it."]}, "run_times": ["a search for a fragment's poses with the learned potential PET-MAD (95 atoms): 627 s on 16 vCPUs (AMD EPYC).", "relaxations with a learned potential, and not DFT (95 atoms): 22 s on one shared H100.", "rev-vdW-DF2 relaxation of a slab, 6 runs (84 to 95 atoms): 24 to 659 s each on 16 vCPUs (AMD EPYC, Intel Xeon).", "rev-vdW-DF2 single point on a slab, with a search for lower electronic states, 3 runs (84 to 95 atoms): 22 to 340 s each on 16 vCPUs (AMD EPYC).", "r²SCAN+rVV10 single point on a slab, with a search for lower electronic states, 2 runs (84 to 95 atoms): 122 to 164 s each on 16 vCPUs (AMD EPYC).", "optB88-vdW single point on a slab, with a search for lower electronic states, 2 runs (84 to 95 atoms): 37 to 81 s each on 16 vCPUs (AMD EPYC, Intel Xeon).", "RPBE single point on a slab, with a search for lower electronic states, 2 runs (84 to 95 atoms): 27 to 175 s each on 16 vCPUs (AMD EPYC, Intel Xeon).", "rev-vdW-DF2 force constants of an adsorbate by finite differences in the DFT code, 2 runs (95 atoms): 508 to 2,222 s each on 16 vCPUs (AMD EPYC, Intel Xeon)."]}